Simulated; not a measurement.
{"series": "the W 4f line of W that is bonded to ten W and one O at an interface, from that of the W electrode there, by the stack", "what_changes": "the stack, and the atom's own place and strain", "about": "These values are gathered from the members' own records, and the series may have further members that aren't given here. A pair of members is compared in the methods that have both. The methods disagree on it if two put it in opposite orders, each by more than any stated margin, and it's otherwise too close to tell if one is within that margin. Signs are counted likewise. A percentage is null where the mean size is within the margin. Agreement between methods doesn't show that they're right.", "quantities": [{"quantity": "its shift, in eV", "methods_and_checks": ["XPS binding energies by ΔSCF in VASP 6.6.1, with plane waves to 420 eV and PAW potentials, in the meta-GGA r²SCAN, the meta-GGA LAK and the GGA PBEsol, each self-consistent. A binding energy is the total energy with one core electron taken from one atom, less the ground state's, with the atoms held. The valence electrons relax about the hole. The hole is spherical and has no spin, and the other core electrons are frozen, so there are no multiplets, spin–orbit splittings, satellites or widths. The structures were relaxed beforehand in our DFT code's r²SCAN. The runs have the one k-point (¼, ¼, 0), 0.2 eV of Gaussian smearing and no spin. The electron goes to the Fermi level, so the cell stays neutral. The hole's periodic images are removed by this study's own model of a Gaussian charge between grounded plates, with the oxide's calculated optical permittivity. The metal's electrons screen the hole, partly on its own atom, whose gain is counted in the bands within about 1 eV of the Fermi level. Holes are made only in the metal and within about 5.5 Å of it, since in so small a cell a further one and its images can pull the oxide's conduction band down to the Fermi level. Each binding energy is calculated as a difference from the same line in a gas, and put on an absolute scale by the measured W 4f₇/₂ at 37.92 eV in W(CO)₆ (as given in Chen, Lawrence Berkeley Laboratory preprint LBL-11443, 1980). A shift uses no measured value. Against measurements, this study's HSE06 values (r²SCAN's at metals) were off on average by 0.32 eV (28.4%) in 55 shifts of atoms at interfaces or defects (with the right sign in 50 of the 51 of 0.3 eV or more), 0.33 eV (12.1%) in 16 shifts between layers (with the right sign in 16 of the 16 of 0.3 eV or more) and 0.42 eV (42% of a typical shift of 1 eV) in 38 lines counted from another element's or from a metal's Fermi level. Our marks are 25% with nine right signs in ten for each of the first two groups, and 0.5 eV for the third. By those, the first misses. Without GeO₂'s values, whose miss led us to change Ge's PAW file, the first group was 0.29 eV (26.6%) off, and the first misses. 49 more measured values have no calculated one. A measured peak's assignment to a bonding is itself often inferred, and some were measured on another shell, as Ga's and Ge's 3d. Of the shifts in the first two groups, W's 3 were 0.08 eV (22%) off, too small. As a test of the frozen core, HSE06's shifts between gas molecules were set against all-electron ΔSCF in PySCF: W 4f was, in one shift, 0.20 eV (5%) too large. Each value is one atom's, in one small model, and atoms of one bonding differ by a few tenths of an eV in a glass. The core is frozen but for the hole."], "members": [{"member": "W12 in a stack of amorphous Al₂O₃ between W(110) electrodes with 6.2 more O per nm², in the electrode's outer plane at interface 2", "r²SCAN": 0.06, "LAK": 0.06, "PBEsol": 0.04}, {"member": "W13 in a stack of amorphous Al₂O₃ between W(110) electrodes, in the electrode's outer plane at interface 2", "r²SCAN": 0.1, "LAK": 0.1, "PBEsol": 0.09}, {"member": "W14 in a stack of amorphous SiO₂ between W(110) electrodes with 1.8 more O per nm², in the electrode's outer plane at interface 2", "r²SCAN": 0.45, "PBEsol": 0.4}, {"member": "W16 in a stack of amorphous HfO₂ between W(110) electrodes, in the electrode's outer plane at interface 2", "note": "In r²SCAN this glass's bands lie about 0.3 eV lower in its middle than near its faces, which a charged defect feels. ", "r²SCAN": 0.14, "LAK": 0.14, "PBEsol": 0.13}, {"member": "W3 in a stack of amorphous SiO₂ between W(110) electrodes with 1.8 more O per nm², in the electrode's outer plane at interface 2", "r²SCAN": -0.1, "LAK": -0.12, "PBEsol": -0.1}, {"member": "W5 in a stack of monoclinic HfO₂(010) between W(110) electrodes, in the electrode's outer plane at interface 2", "r²SCAN": 0.2, "LAK": 0.22, "PBEsol": 0.17}, {"member": "W6 in a stack of monoclinic HfO₂(010) between W(110) electrodes, in the electrode's outer plane at interface 2", "r²SCAN": -0.28, "LAK": -0.3, "PBEsol": -0.25}, {"member": "W70 in a stack of monoclinic HfO₂(010) between W(110) electrodes with 5.6 more O per nm², in the electrode's outer plane at interface 1", "r²SCAN": -0.15, "LAK": -0.16, "PBEsol": -0.12}], "agreement": {"margin": 0.1, "all methods": {"on_each_member's_sign": {"agree": 5, "disagree": 0, "too_close_to_tell": 3}, "on_each_pair's_order": {"agree": 22, "disagree": 0, "too_close_to_tell": 6}}, "PBEsol against r²SCAN": {"on_each_member's_sign": {"agree": 5, "disagree": 0, "too_close_to_tell": 3}, "on_each_pair's_order": {"agree": 22, "disagree": 0, "too_close_to_tell": 6}, "mean_difference": -0.0075, "mean_absolute_difference_as_percent_of_the_mean_size": 12.2, "mean_absolute_difference_in_changes_between_members_as_percent_of_their_mean_size": 12.1}, "LAK against r²SCAN": {"on_each_member's_sign": {"agree": 4, "disagree": 0, "too_close_to_tell": 3}, "on_each_pair's_order": {"agree": 15, "disagree": 0, "too_close_to_tell": 6}, "mean_difference": -0.00429, "mean_absolute_difference_as_percent_of_the_mean_size": 6.8, "mean_absolute_difference_in_changes_between_members_as_percent_of_their_mean_size": 7.7}}}]}